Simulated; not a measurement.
{"step": "CH3* → CH2* + H*", "face": "TiN(100)", "about": "Part of a network of reactions for the thermal atomic layer deposition of TiN on itself. The slab was cut from the crystal at rev-vdW-DF2's lattice (a = 4.230 Å), and is 6.4 Å thick, with its lowest 50% of atoms held and N and Ti outermost. In rev-vdW-DF2 it had the lowest surface energy of 6 endings with the film's own formula, of 6 low-index faces that aren't polar, each in its smallest cell. In rev-vdW-DF2's tests of this slab with Cl, CO and an adatom, a finer k-mesh than the energies' moved an energy of adsorption by up to 0.03 eV (1.4%), a wider cell (where the site was the same) by 0.010 eV (0.5%), and more held layers by 0.12 eV (6.2%), where the percentages are of those energies' mean size. Its low work function can bring the program's warning of density in the vacuum, but 7.5 Å more vacuum moved the energies of NH₃, NH₂ and Br by under 0.001 eV (0.1% of their binding). Vibrations are taken on a rigid slab, so by the reduced mass the stretch of a bond to one of its N, other than H's, can be a quarter or more too low.", "method": "Plane-wave PAW DFT in our DFT code. rev-vdW-DF2 made the structures and vibrations, from starts that learned potentials proposed, and r²SCAN+rVV10, optB88-vdW and RPBE are single points on those structures. optB88-vdW is close kin to rev-vdW-DF2, so their agreement shows little, and RPBE has no dispersion, so it binds large fragments too weakly. A star marks what is adsorbed. Each fragment is alone in its cell on a clean face, where a film that grows is crowded and rough. Energies are electronic, with no zero-point energy unless they say so. The slab is Ti48N48, with its lowest 48 atoms held, in a cell of 1.07 nm² by 22.5 Å, with a dipole correction. Its k-mesh is 2×2 shifted for structures and 3×3 for energies, which are extrapolated from a Gaussian smearing of 0.2 eV. Each energy had a search for lower electronic states. rev-vdW-DF2's also tested for a magnet, and the other methods have spin only where it found one. Wavenumbers are with the slab held still, so by the reduced mass the stretch of a bond to one of its atoms is too low, by up to about half where that atom is much the lighter. Reactants and products are each at their lowest found, and apart, from runs that aren't among those timed here. Atoms count as bonded within 1.22 times the sum of their covalent radii plus 0.1 Å, and hollows of different stacking aren't told apart.", "search": "The learned potential PET-MAD began 18 scans and 40 guesses with the bonds half made, and refined the lowest, which it also tried at 24 other places. Another learned potential climbed from 32 copies of the lowest tops. DFT tried 4 of the lowest paths, and a lower one may exist. Moves between sites and conformers are taken to be faster than the step. One calculator jumped between all these structures, which is the likely cause of any warning on its trajectory's energy.", "known_errors": ["Against 15 barriers of small molecules on Ru, Rh, Ir and NiAl, derived from measurements (three are those of functionals that match molecular beams, one of them RPBE), the mean absolute error was 0.41 eV (46% of the mean size) in rev-vdW-DF2, 0.50 (55%) in r²SCAN+rVV10, 0.35 (39%) in optB88-vdW and 0.16 (18%) in RPBE. On average rev-vdW-DF2 put the 7 from the gas 0.56 eV (77%) too low, the 5 splittings on the surface 0.29 eV (31%) too low and the 3 recombinations 0.28 eV (22%) too high. In rev-vdW-DF2, 29 differences between them of over 0.2 eV (0.87 on average) were 58% off, and 86% had the right sign. So rev-vdW-DF2 missed our pass mark (0.2 eV and 25%, with differences under 50% off and 85% right in sign). RPBE met it. Trends between faces are barely tested. No measured case had a halogen, a precursor or a large ligand, or was on Mo or a silicide.", "A random 162 steps were searched again on PET-MAD alone, about three times as hard and from another seed. In rev-vdW-DF2 its top was over 0.1 eV lower (about 14% of a typical barrier) in 24, and that much higher in 11. Only 10 of the lower ones were converged saddles that lead to the products, and those were at most 0.5 eV lower.", "As a test of the program alone, VASP made r²SCAN+rVV10 single points on the same structures for 1099 steps of smaller fragments without spin. Its barriers differed from our DFT code's by a mean 0.004 eV (0.6% of their mean size), and by at most 0.03."], "outcome": "The top is a saddle that was converged on DFT's forces, with a negative curvature along its mode. DFT relaxations from its two sides gave the structures before and after it. Those could stop at 0.05 eV/Å, so either may be a shelf and no true minimum.", "top_above_the_reactants_eV": {"rev-vdW-DF2": 2.06, "r²SCAN+rVV10": 2.33, "optB88-vdW": 2.18, "RPBE": 2.42, "range": "0.36 eV, 16% of their mean size (0.27 eV without RPBE)"}, "reaction_energy_eV": {"rev-vdW-DF2": 1.52, "r²SCAN+rVV10": 1.59, "optB88-vdW": 1.57, "RPBE": 1.81, "range": "0.29 eV, 18% of their mean size (0.07 eV without RPBE)", "signs": "agree"}, "rates": {"about": "By transition-state theory, at kT/h over the highest in free energy of the top and the two sides, with no tunnelling, diffusion or count of equivalent paths. Where two fragments meet, a constant is per site, and is to be multiplied by both coverages. The adsorbate's atoms vibrate harmonically on a rigid slab, with imaginary modes and those under 50 cm⁻¹ raised to that, which understates the entropy of what is loosely bound.", "°C": [200, 300, 400], "forward": {"rev-vdW-DF2_zero_point_change_to_the_top_eV": -0.09, "rev-vdW-DF2_prefactor_over_the_top_at_300_°C_per_s": "8.3e+11", "log10_rate_constant_per_s": {"rev-vdW-DF2": [-9.0, -5.3, -2.8], "r²SCAN+rVV10": [-11.9, -7.7, -4.8], "optB88-vdW": [-10.3, -6.4, -3.7], "RPBE": [-12.8, -8.5, -5.5], "range": [3.8, 3.2, 2.7], "range_without_RPBE": [2.9, 2.4, 2.0]}}, "backward": {"rev-vdW-DF2_zero_point_change_to_the_top_eV": 0.0, "rev-vdW-DF2_prefactor_over_the_top_at_300_°C_per_s": "7.0e+12", "log10_rate_constant_per_s": {"rev-vdW-DF2": [7.0, 8.1, 8.8], "r²SCAN+rVV10": [4.9, 6.3, 7.3], "optB88-vdW": [6.3, 7.5, 8.3], "RPBE": [6.3, 7.5, 8.3], "range": [2.1, 1.8, 1.5], "range_without_RPBE": [2.1, 1.8, 1.5]}}}, "in_rev-vdW-DF2": {"apart": {"CH3*": "C to 1 Ti", "CH2*": "C to 1 N and 1 Ti", "H*": "H to 1 Ti"}, "along_the_path": {"before": {"eV_against_the_top_on_the_structures_mesh": -1.03, "parting_C1–H2_Å": 1.12, "bonded": "C to 1 N"}, "top": {"eV_against_the_top_on_the_structures_mesh": 0.0, "parting_C1–H2_Å": 1.82, "bonded": "C to 1 N and 1 Ti; H to 1 Ti"}, "after": {"eV_against_the_top_on_the_structures_mesh": -0.19, "parting_C1–H2_Å": 2.45, "bonded": "C to 1 N and 1 Ti; H to 1 Ti"}}, "at_the_top": {"bonds_to_the_slab_Å": {"C1–N(s)": [1.41], "C1–Ti(s)": [2.25], "H2–Ti(s)": [1.8]}, "own_bonds_Å": {"C1–H3": 1.11, "C1–H4": 1.11}, "bader_charge_e": -0.12, "bader_charges_e": {"C1": 0.19, "H2": -0.3, "H3": -0.0, "H4": -0.01}, "work_function_eV": {"clean": 3.17, "with_it": 3.28}, "d_band_centre_of_the_bonded_atoms_when_clean_eV": 0.79, "largest_move_of_a_slab_atom_Å": 0.16, "wavenumbers_cm-1": "619i 85 315 386 734 776 938 1086 1428 1468 2849 2893", "structure_Å": "C1 0.00 0.00 1.47; H2 -0.34 1.76 1.81; H3 -0.86 -0.34 2.08; H4 0.93 0.02 2.08; Ti(s) -0.34 1.68 0.01; N(s) 0.09 -0.45 0.13"}}, "run_times": ["a search for a fragment's poses with the learned potential PET-MAD (100 atoms): 107 s on 16 vCPUs (Intel Xeon).", "a search for a step's saddles with the learned potential PET-MAD (100 atoms): 756 s on 16 vCPUs (AMD EPYC).", "rev-vdW-DF2 search for a saddle and its ends in our DFT code, with the learned potential PET-MAD choosing the steps, 2 runs (100 atoms): 612 to 799 s each on 16 vCPUs (Intel Xeon).", "rev-vdW-DF2 relaxation of a slab in our DFT code (96 atoms): 72 s on 16 vCPUs (Intel Xeon).", "rev-vdW-DF2 single point on a slab in our DFT code, with a search for lower electronic states, 3 runs (96 to 100 atoms): 50 to 320 s each on 16 vCPUs (AMD EPYC, Intel Xeon).", "r²SCAN+rVV10 single point on a slab in our DFT code, with a search for lower electronic states, 2 runs (96 to 100 atoms): 131 to 162 s each on 16 vCPUs (AMD EPYC).", "optB88-vdW single point on a slab in our DFT code, with a search for lower electronic states, 2 runs (96 to 100 atoms): 102 to 105 s each on 16 vCPUs (AMD EPYC, Intel Xeon).", "RPBE single point on a slab in our DFT code, with a search for lower electronic states, 2 runs (96 to 100 atoms): 47 to 87 s each on 16 vCPUs (AMD EPYC, Intel Xeon).", "searches for saddles and their ends with a learned potential, and not DFT (100 atoms): 13 s on one shared H100.", "rev-vdW-DF2 force constants of an adsorbate by finite differences in our DFT code (100 atoms): 571 s on 16 vCPUs (Intel Xeon)."]}